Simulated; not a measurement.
{"formula": "MgCoF4", "space_group": "I4_1md", "property": "effective masses", "method": {"name": "r²SCAN+U without spin–orbit coupling or phonons, as the bare bands' conductivity masses, averaged over each edge's carriers at 300 K", "program": "The DFT code and BoltzTraP2 26.3.1"}, "notes": ["A carrier's mass is the harmonic mean over directions.", "The distance to the next band is the least at one k-point, among the states within 0.1 eV of the edge.", "The moments are held in their order, which a real crystal may have lost at 300 K. Another order, even of nearly the same energy, can halve or double a heavy mass.", "Values are capped at 50 mₑ. A heavier mass is only rough, and the interpolation's noise can make it far too light.", "These masses can depend strongly on the U, and with the same U two codes differed by a quarter in one of our tests. Real carriers in such a crystal may hop as small polarons, which are left out.", "Coordinates of k are in the reciprocal axes of the conventional cell.", "The remaining notes are on the crystal's structure and ground state.", "In our tests on five chlorides and bromides, the gap in r²SCAN with a U was up to 1.5 eV too narrow. We have tested no fluoride, whose gap may be several eV too narrow.", "r²SCAN+U can choose the wrong magnetic order, or give one to a crystal that really has none."], "caution": "Some of these results are doubtful; see the notes after them.", "structure": {"cell": {"a": 6.591, "c": 6.232}, "sites": [["Mg", "4a", 0, 0, 0], ["Co", "4a", 0, 0, 0.4971], ["F", "8b", 0, 0.1953, 0.7554], ["F", "8b", 0, 0.1979, 0.2411]], "relaxed_in": "r²SCAN+U (U = 2.3 eV on Co)", "starting_structure": "a calculated one from the Alexandria database"}, "values": {"electron_mass_mₑ": "over 50", "electron_masses_by_direction_mₑ": {"in the ab plane": "over 50", "along c": "over 50"}, "electron_density_of_states_mass_mₑ": "over 50", "conduction_bottom_at": "zone-boundary point k = (0.5, 0.5, 0)", "distance_to_the_next_conduction_band_of_its_spin_eV": 0.81, "hole_mass_mₑ": 16, "hole_masses_by_direction_mₑ": {"in the ab plane": 15, "along c": 21}, "hole_density_of_states_mass_mₑ": 12, "effective_density_of_valence_states_at_300_K_per_cm3": 1.1e+21, "valence_top_at": "zone-boundary point k = (1, 0, 0)", "distance_to_the_next_valence_band_of_its_spin_eV": 0.11}, "ground_state": {"method": "r²SCAN+U", "program": "dft", "energy_above_hull_meV_per_atom": 2, "magnetic_order": "antiferromagnetic"}, "notes_on_the_results": {"notes": ["Electrons, whose edge lies at the zone-boundary point k = (0.5, 0.5, 0): 210 mₑ in the ab plane and 670 along c, with a harmonic mean of 270. Their density-of-states mass, with all bands and valleys, is 51 mₑ. At the edge's own wavevector, the next band of its spin lies 1.16 eV higher. Among the states within 0.1 eV of the edge, that vertical distance falls to about 0.81 eV."], "on_the_method": {"known_error": "We have no test on magnets or on bands as narrow as its electrons' and holes', whose masses depend strongly on the functional and the U, and whose real carriers often hop as small polarons."}}, "run_times": {"this_property": ["r²SCAN+U single point with band energies, 4 runs (12 atoms, 256 k-points, spin-polarised): from 15 s (bands at 95 k-points) to 34 s (bands at 320 k-points) on 16 vCPUs (AMD EPYC), summing to 96 s.", "BoltzTraP2, band interpolation and Boltzmann transport (12 atoms, 6 bands, 155 irreducible k-points): 8 s on 4 vCPUs (Intel Xeon).", "Together these used 26 vCPU-minutes."]}}